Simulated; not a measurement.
{"formula": "K2USb2Se6", "space_group": "C2/m", "property": "effective masses", "method": {"name": "r²SCAN+rVV10 without spin–orbit coupling or phonons, as the bare bands' conductivity masses, averaged over each edge's carriers at 300 K", "program": "The DFT code and BoltzTraP2 26.3.1"}, "notes": ["A carrier's mass is the harmonic mean over directions.", "The distance to the next band is the least at one k-point, among the states within 0.1 eV of the edge.", "The masses are averaged over magnetic domains.", "The moments are held in their order, which a real crystal may have lost at 300 K. Another order, even of nearly the same energy, can halve or double a heavy mass.", "Values are capped at 50 mₑ. A heavier mass is only rough, and the interpolation's noise can make it far too light.", "In reality an actinide's 5f bands are much changed by spin–orbit coupling and by correlation, which are left out, so the figures for any edge that is made of them are only a rough guide.", "The remaining notes are on the crystal's structure and ground state.", "A partly filled 5f shell has several states in r²SCAN, and a calculation can end in one that is up to 0.1 eV per atom above the lowest, with another gap and another ranking of the magnetic orders.", "The ground state's moments on uranium are the spins alone, without the orbital moments that spin–orbit coupling brings. The real moments on uranium, and their order, may be quite different, or they may vanish.", "r²SCAN puts the filled 5f levels of uranium too high and the empty ones too low, so the real gap may be much wider than r²SCAN's.", "r²SCAN+rVV10 can choose the wrong magnetic order, or give one to a crystal that really has none."], "caution": "Some of these results are doubtful; see the notes after them.", "structure": {"cell": {"a": 7.205, "b": 12.511, "c": 8.058, "beta": 107.92}, "sites": [["K", "4g", 0, 0.1682, 0], ["U", "2c", 0, 0, 0.5], ["Sb", "4h", 0, 0.3299, 0.5], ["Se", "4i", 0.2564, 0, 0.2966], ["Se", "8j", 0.2354, 0.1661, 0.705]], "relaxed_in": "r²SCAN+rVV10", "starting_structure": "a calculated one from the Alexandria database"}, "values": {"electron_mass_mₑ": 24, "electron_masses_by_direction_mₑ": {"at 4° from a": 15, "along b": 18, "at 4° from the normal to the ab plane": "over 50"}, "electron_density_of_states_mass_mₑ": 13, "effective_density_of_conduction_states_at_300_K_per_cm3": 1.2e+21, "distance_to_the_next_conduction_band_of_its_spin_eV": 0.28, "hole_mass_mₑ": 2.2, "hole_masses_by_direction_mₑ": {"along b": 1.0, "along a": 3.0, "normal to the ab plane": "over 50"}, "hole_density_of_states_mass_mₑ": 4.7, "effective_density_of_valence_states_at_300_K_per_cm3": 2.6e+20, "distance_to_the_next_valence_band_of_its_spin_eV": 0.11}, "ground_state": {"method": "r²SCAN+rVV10", "program": "dft", "energy_above_hull_meV_per_atom": 10, "magnetic_order": "antiferromagnetic"}, "notes_on_the_results": {"notes": ["Electrons: 15.4 mₑ at 4° from a, 18.3 along b and 140 at 4° from the normal to the ab plane, with a harmonic mean of 23.6. Their density-of-states mass, with all bands and valleys, is 13.2 mₑ. At the edge's own wavevector, the next band of its spin lies 0.35 eV higher. Among the states within 0.1 eV of the edge, that vertical distance falls to about 0.28 eV.", "Holes: 1.00 mₑ along b, 2.95 along a and 110 normal to the ab plane, with a harmonic mean of 2.22. Their density-of-states mass, with all bands and valleys, is 4.71 mₑ. At the edge's own wavevector, the next band of its spin lies 0.22 eV lower. Among the states within 0.1 eV of the edge, that vertical distance falls to about 0.11 eV.", "The gap of these bands, 0.72 eV, is well under HSE06's, 1.94, so their edges may be other states than the real ones, or have other shapes.", "The magnetic cell is twice as large as the crystal's primitive cell. That folds the bands, so the next band can be the same one, brought from another wavevector.", "The remaining notes are on the crystal's structure and ground state.", "The spins lie 7.2 Å or more apart and hardly couple, so they would be paramagnetic at all but the lowest temperatures.", "In its magnetic order, a distortion shifts atoms by up to 0.02 Å, which is averaged out in the structure that is given.", "The ground state's band edges weren't searched for again with spin–orbit coupling, so its gap with that may be too wide."], "on_the_method": {"known_error": "We have no test on magnets or on bands as narrow as its electrons', whose masses depend strongly on the functional, and whose real carriers often hop as small polarons."}}, "run_times": {"this_property": ["r²SCAN+rVV10 single point with band energies, 5 runs (22 atoms, 72 k-points, spin-polarised): from 3.0 min (bands at 46 k-points) to 6.0 min (bands at 320 k-points) on 16 vCPUs (Intel Xeon), summing to 24 min.", "BoltzTraP2, band interpolation and Boltzmann transport (22 atoms, 10 bands, 570 irreducible k-points): 5 s on 4 vCPUs (AMD EPYC).", "Together these used 6.3 vCPU-hours."]}}